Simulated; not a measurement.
{"formula": "Fe3Ge4", "space_group": "C2/m", "property": "relaxed structure and formation energy", "method": {"name": "r²SCAN", "program": "dft", "known_error": "On magnetic metals in our tests, it missed measured formation enthalpies by 0.08 eV per atom and volumes by 2% on average. Its competing phases and elements may have used one too. Put on one zero, their energies agreed within 0.13 meV per atom in nine of ten, but about one magnetic run in fifty ended in another state."}, "notes": ["A learned potential took the relaxation's first steps, and DFT finished it. No distortion of lower symmetry was looked for, except any that an order of spins or orbitals brings, so the crystal may be unstable against one.", "The hull is built from a list of measured and predicted phases of these elements, in the same method. Most of those were relaxed by a learned potential and then loosely by DFT, which in a few left the potential's cell as it was.", "In our tests the cohesive energies of 22 transition metals missed by 0.4 eV per atom on average, and a compound carries its elements' errors in proportion.", "The states at the Fermi level are averaged over about 0.1 eV.", "A label such as Fe1 counts that element's sites, in the structure's order.", "The formation energy is relative to ferromagnetic bcc Fe and diamond Ge.", "Our list of phases has no other structure of this formula, so none was compared.", "r²SCAN puts the magnetic metals Cr, Fe and Co too low in energy beside many of their compounds, so one that has been made can seem unstable, most of all where that element is among its competing phases. In our tests, the formation energies of CoSb, Co₂P, Zr₂Co, HfCo₂, FeGe, FeSi and Cr₃Si lay about 0.1 to 0.2 eV per atom above measured ones, but those of Pt's alloys with Cr or Fe (CrPt₃, FePt, FePt₃ and Fe₃Pt) lay about as far below.", "r²SCAN can give a metal moments that are too large, or that the real one lacks, and can choose the wrong order."], "values": {"formation_energy_eV_per_atom": 0.046, "energy_above_hull_meV_per_atom": 89, "cohesive_energy_eV_per_atom": 4.17, "band_gap_eV": 0.0, "states_at_fermi_level_per_eV_per_atom": 0.37, "unenhanced_sommerfeld_coefficient_mJ_per_K2_per_mol_of_atoms": 0.87, "density_g_per_cm3": 7.3, "volume_Å3_per_atom": 14.89, "magnetic_order": "antiferromagnetic", "kind_of_order_is_decided_in_this_method": true, "net_moment_μB_per_formula_unit": 0.0, "dimensions_of_bonding": 3, "is_polar": false, "nearest_neighbours_Å": {"Fe–Ge": 2.4, "Fe–Fe": 2.41}, "neighbours": {"Fe1": "6 Ge (2 at 2.40 and 4 at 2.47 Å) and 2 Fe at 2.56 Å", "Fe2": "3 Fe (2 at 2.41 and 1 at 2.56 Å) and 7 Ge at 2.48 to 2.68 Å", "Ge1": "5 Fe (1 at 2.40, 2 at 2.48 and 2 at 2.63 Å) and 2 Ge at 2.74 Å", "Ge2": "5 Fe (2 at 2.47, 2 at 2.54 and 1 at 2.68 Å) and 1 Ge at 2.50 Å"}, "lowest_mixture_of_other_formulas": [{"formula": "Fe3Ge", "space_group": "Pm-3m", "share_of_atoms": 0.571, "formation_energy_eV_per_atom": -0.075, "structure_is_from": "the Materials Project"}, {"formula": "Ge", "share_of_atoms": 0.429}], "energy_above_that_mixture_meV_per_atom": 89}, "structure": {"cell": {"a": 11.506, "b": 3.838, "c": 4.908, "beta": 105.96}, "sites": [["Fe", "2a", 0, 0, 0], ["Fe", "4i", 0.2091, 0, 0.3562], ["Ge", "4i", 0.1786, 0, 0.8362], ["Ge", "4i", 0.4388, 0, 0.675]], "relaxed_in": "r²SCAN", "before_relaxation": {"source": "a guess, made by putting other elements into a known structure and scaling its cell", "space_group": "C2/m", "cell": {"a": 11.543, "b": 3.837, "c": 4.932, "beta": 105}, "sites": [["Fe", "2a", 0, 0, 0], ["Fe", "4i", 0.2147, 0, 0.3369], ["Ge", "4i", 0.1718, 0, 0.8123], ["Ge", "4i", 0.4286, 0, 0.6864]]}}, "run_times": {"relaxation_and_ground_state": ["The learned potential PET-OMat, first guess at the structure, which DFT may not use (7 atoms): 10 s on 4 vCPUs (AMD EPYC).", "r²SCAN single point, 12 runs (7 atoms): from 11 s (315 k-points, light settings) to 24 s (315 k-points, spin-polarised, light settings) on 4 vCPUs (AMD EPYC), summing to 3.7 min.", "r²SCAN single point, 15 runs (spin-polarised): from 5 s (14 atoms, 180 k-points, light settings) to 27 s (7 atoms, 972 k-points) on 16 vCPUs (AMD EPYC), summing to 3.0 min.", "r²SCAN relaxation, 2 runs (spin-polarised): 18 s (14 atoms, 200 k-points, 5 steps) and 23 s (7 atoms, 420 k-points, 7 steps) on 16 vCPUs (AMD EPYC).", "r²SCAN single point (14 atoms, 162 k-points, spin-polarised, light settings): 18 s on 16 vCPUs (AMD EPYC).", "r²SCAN relaxation, with its SCF unconverged (14 atoms, 200 k-points, spin-polarised): 83 s on 16 vCPUs (AMD EPYC).", "r²SCAN relaxation (14 atoms, 200 k-points, spin-polarised, 9 steps): 11 min on 16 vCPUs (AMD EPYC).", "r²SCAN single point with band energies (14 atoms, 480 k-points, bands at 315 k-points, spin-polarised): 52 s on 16 vCPUs (AMD EPYC).", "Together these used 4.9 vCPU-hours."]}}